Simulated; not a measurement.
{"formula": "PrOI", "space_group": "P4/nmm", "property": "band gap under pressure", "method": {"name": "r²SCAN+rVV10, from cells of slightly less and more volume with the shape and atoms relaxed, at 0 K", "program": "our DFT code", "known_error": "In our tests of r²SCAN on nine mostly stiff crystals without moments, the gap's dE/d ln V was on average 1.0 eV from the measured one and its dE/dP 7 meV per GPa, though a soft crystal's error per GPa can be many times that; none of those tests used our PAW files with 4f in the core."}, "notes": ["Its molecules, chains or layers are only weakly bound to one another, so the modulus, and any slope per GPa, is rough.", "With 4f held in the core, the band edges are those of the other electrons, and the real crystal may have a 4f level between them.", "The slopes leave out spin–orbit coupling, which can change them.", "The remaining notes are on the crystal's structure and ground state.", "Pr is calculated as trivalent, with its 4f electrons held in the core, so their moment and levels are left out. Its PAW file is pslibrary's, regenerated with an added f projector that was set by agreement with VASP.", "Pr's filled 4f level can really lie above the anions' bands, and narrow the gap greatly.", "The gap in r²SCAN+rVV10 is usually too narrow, unless a real 4f level lies inside it.", "With spin–orbit coupling a gap in r²SCAN+rVV10 is usually too narrow, so it needn't be nearer the real one than the gap without.", "The ground state's values with spin–orbit coupling are our DFT code's without it, plus the changes that VASP finds in r²SCAN, since our DFT code can't add it with our PAW files that hold 4f electrons in the core."], "caution": "Some of these results are doubtful; see the notes after them.", "values": {"gap_slope_with_pressure_meV_per_GPa": -15.5, "gap_slope_with_log_volume_eV": 0.39, "least_direct_gap_slope_with_log_volume_eV": 3.03, "hydrostatic_bulk_modulus_GPa": 24.9}, "structure": {"origin_choice": 2, "cell": {"a": 4.107, "c": 9.202}, "sites": [["Pr", "2c", 0.25, 0.25, 0.1282], ["O", "2a", 0.75, 0.25, 0], ["I", "2c", 0.25, 0.25, 0.668]], "relaxed_in": "r²SCAN+rVV10", "starting_structure": "a measured one from the Crystallography Open Database"}, "ground_state": {"method": "r²SCAN+rVV10", "program": "our DFT code", "energy_above_hull_meV_per_atom": 0, "band_gap_eV": 4.03, "band_gap_with_spin_orbit_eV": 3.67, "magnetic_order_without_4f_moments": "none"}, "notes_on_the_results": {"notes": ["With 2% less and more volume (steps of 0.02 in ln V), and the shape and atoms relaxed, the pressure changes by +0.55 and −0.45 GPa, which is a bulk modulus of 24.9 GPa. Each 1% of volume changes a by 0.08% and c by 0.84%.", "The r²SCAN+rVV10 gap changes by −7 meV when squeezed and by +9 meV when stretched, so dE/d ln V is 0.39 eV and dE/dP is −15.5 meV per GPa.", "The least direct gap changes by −62 meV when squeezed and by +59 meV when stretched, so its dE/d ln V is 3.03 eV and its dE/dP is −121.4 meV per GPa.", "A slope of under 1 eV in the volume is within the method's error, so even its sign is unsure.", "The remaining notes are on the crystal's structure and ground state.", "The ground state's band edges weren't searched for again with spin–orbit coupling, so its gap with that may be too wide."]}, "run_times": {"this_property": ["Our DFT code, r²SCAN+rVV10 relaxation in a fixed cell, 5 runs (6 atoms, 256 k-points): from 14 s (1 step) to 32 s (4 steps) on 4 vCPUs (AMD EPYC), summing to 1.8 min.", "Our DFT code, r²SCAN+rVV10 single point with band energies, 3 runs (6 atoms, 64 k-points): from 9 s (bands at 25 k-points) to 15 s (bands at 57 k-points) on 4 vCPUs (AMD EPYC), summing to 36 s.", "Together these used 9.5 vCPU-minutes."]}}